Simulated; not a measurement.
{"formula": "Pt13In9", "space_group": "C2/m", "property": "plasma frequency and Fermi velocity", "method": {"name": "r²SCAN", "program": "The DFT code and BoltzTraP2 26.3.1", "known_error": "In our tests on 28 metals, its plasma frequencies missed the measured ones by 13% in the median and were mostly too high, most of all in the magnets Fe and FeSn, at 1.7 and 2.6 times the measured."}, "notes": ["BoltzTraP2 interpolated the bands from 1144 irreducible k-points. The sums over the Fermi surface are at 300 K, without spin–orbit coupling. The plasma frequency is Drude's, unscreened. All electrons are taken to have one mean free path λ, which isn't calculated. Correlations that make electrons heavier are left out."], "structure": {"cell": {"a": 11.259, "b": 8.88, "c": 9.565, "beta": 125.53}, "sites": [["Pt", "2a", 0, 0, 0], ["Pt", "4f", 0.25, 0.25, 0.5], ["Pt", "4h", 0, 0.2459, 0.5], ["Pt", "4i", 0.2553, 0, 0.0063], ["Pt", "4i", 0.4556, 0, 0.6784], ["Pt", "8j", 0.1989, 0.2587, 0.1587], ["In", "2b", 0, 0.5, 0], ["In", "4i", 0.1797, 0, 0.6209], ["In", "4i", 0.2979, 0, 0.3342], ["In", "8j", 0.0366, 0.2125, 0.8095]], "relaxed_in": "r²SCAN", "starting_structure": "a calculated one from the Materials Project"}, "values": {"plasma_frequency_eV": 3.39, "rms_fermi_velocity_1e5_m_per_s": 4.87, "resistivity_times_mean_free_path_1e-16_ohm_m2": 22.7, "lowest_plasma_frequency_eV": 2.7, "highest_plasma_frequency_eV": 3.95, "resistivity_times_mean_free_path_along_best_axis_1e-16_ohm_m2": 17.3, "resistivity_times_mean_free_path_along_worst_axis_1e-16_ohm_m2": 33.6}, "ground_state": {"method": "r²SCAN", "program": "dft", "energy_above_hull_meV_per_atom": 59, "magnetic_order": "none"}, "notes_on_the_results": {"notes": ["The plasma frequency is 3.95 eV normal to the ab plane, 3.40 along b and 2.70 along a, with a root mean square of 3.39.", "The resistivity times λ is 17.3 × 10⁻¹⁶ Ω m² normal to the ab plane, 22.3 along b and 33.6 along a, with a harmonic mean of 22.7."]}, "run_times": {"this_property": ["r²SCAN single point with band energies, 8 runs (22 atoms, 128 k-points): from 20 s (bands at 55 k-points) to 1.7 min (bands at 572 k-points) on 16 vCPUs (AMD EPYC), summing to 8.2 min.", "BoltzTraP2, band interpolation and Boltzmann transport, 4 runs (22 atoms, 7 bands): from 4 s (55 irreducible k-points) to 10 s (1,144 irreducible k-points) on 4 vCPUs (AMD EPYC), summing to 22 s.", "Together these used 2.2 vCPU-hours."]}}